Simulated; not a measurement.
{"formula": "La2CoPt3Ge4", "space_group": "P-4m2", "property": "magnetic moments under pressure", "method": {"name": "r²SCAN, from cells of slightly less and more volume with the shape and atoms relaxed, at 0 K", "program": "dft", "known_error": "In our tests of r²SCAN on three strongly magnetic metals, the net moment's fall with pressure was within 12% of the measured one in two of them, but three times too small in YFe₂, and in 29 crystals whose d ln m/d ln V was 1 or more, another meta-GGA found no magnetic order in half, and typically differed by a factor of two in the rest."}, "notes": ["The values leave out spin–orbit coupling.", "The remaining notes are on the crystal's structure and ground state.", "r²SCAN puts the magnetic metals Cr, Fe and Co too low in energy beside many of their compounds, so one that has been made can seem unstable, most of all where that element is among its competing phases.", "r²SCAN can give a metal moments that are too large, or that the real one lacks, and can choose the wrong order."], "structure": {"cell": {"a": 4.348, "c": 10.085}, "sites": [["La", "2g", 0, 0.5, 0.2494], ["Co", "1a", 0, 0, 0], ["Pt", "1b", 0.5, 0.5, 0], ["Pt", "2g", 0, 0.5, 0.6249], ["Ge", "1c", 0.5, 0.5, 0.5], ["Ge", "1d", 0, 0, 0.5], ["Ge", "2g", 0, 0.5, 0.8761]], "relaxed_in": "r²SCAN", "starting_structure": "a calculated one from the Alexandria database"}, "values": {"log_moment_slope_with_log_volume": 0.91, "hydrostatic_bulk_modulus_GPa": 128}, "ground_state": {"method": "r²SCAN", "program": "dft", "energy_above_hull_meV_per_atom": 1, "magnetic_order": "antiferromagnetic"}, "notes_on_the_results": {"notes": ["With 2% less and more volume (steps of 0.02 in ln V), and the shape and atoms relaxed, in the same magnetic order, the pressure changes by +2.69 and −2.44 GPa, which is a bulk modulus of 128 GPa. Each 1% of volume changes a by 0.37% and c by 0.27%.", "The integral of the spin density's size, which is 0.22 μB per atom, changes by −1.93% when squeezed and by +1.72% when stretched, so d ln m/d ln V is 0.91."]}, "run_times": {"this_property": ["r²SCAN relaxation in a fixed cell, 5 runs (20 atoms, 256 k-points, spin-polarised): from 69 s (1 step) to 2.8 min (2 steps) on 16 vCPUs (Intel Xeon), summing to 11 min."]}}